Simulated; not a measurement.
{"formula": "YFe2SiC", "space_group": "Cmcm", "property": "plasma frequency and Fermi velocity", "method": {"name": "r²SCAN", "program": "The DFT code and BoltzTraP2 26.3.1", "known_error": "In our tests on 28 metals, its plasma frequencies missed the measured ones by 13% in the median and were mostly too high, most of all in the magnets Fe and FeSn, at 1.7 and 2.6 times the measured."}, "notes": ["BoltzTraP2 interpolated the bands from 6201 irreducible k-points. The sums over the Fermi surface are at 300 K, without spin–orbit coupling. The plasma frequency is Drude's, unscreened. All electrons are taken to have one mean free path λ, which isn't calculated. Correlations that make electrons heavier are left out.", "These are the figures of the magnetic order that is given, and can change much with that order.", "The remaining notes are on the crystal's structure and ground state.", "r²SCAN can give a metal moments that are too large, or that the real one lacks, and can choose the wrong order."], "values": {"plasma_frequency_eV": 2.18, "rms_fermi_velocity_1e5_m_per_s": 2.7, "resistivity_times_mean_free_path_1e-16_ohm_m2": 30.6, "lowest_plasma_frequency_eV": 1.8, "highest_plasma_frequency_eV": 2.43, "resistivity_times_mean_free_path_along_best_axis_1e-16_ohm_m2": 26.2, "resistivity_times_mean_free_path_along_worst_axis_1e-16_ohm_m2": 41.0}, "structure": {"cell": {"a": 3.607, "b": 10.672, "c": 7.05}, "sites": [["Y", "4c", 0, 0.4579, 0.25], ["Fe", "8f", 0, 0.1665, 0.0548], ["Si", "4c", 0, 0.7332, 0.25], ["C", "4a", 0, 0, 0]], "relaxed_in": "r²SCAN", "starting_structure": "a calculated one from the Materials Project"}, "ground_state": {"method": "r²SCAN", "program": "dft", "energy_above_hull_meV_per_atom": 0, "magnetic_order": "antiferromagnetic"}, "notes_on_the_results": {"notes": ["The plasma frequency is 2.43 eV along c, 2.26 along a and 1.80 along b, with a root mean square of 2.18. On their own k-mesh, these sums have 0.34 states per eV and atom at the Fermi level.", "The resistivity times λ is 26.2 × 10⁻¹⁶ Ω m² along c, 28.1 along a and 41.0 along b, with a harmonic mean of 30.6."]}, "run_times": {"this_property": ["r²SCAN single point with band energies, 32 runs (20 atoms, 336 k-points, spin-polarised): from 29 s (bands at 60 k-points) to 76 s (bands at 413 k-points) on 16 vCPUs (AMD EPYC), summing to 32 min.", "BoltzTraP2, band interpolation and Boltzmann transport, 5 runs (20 atoms, 14 bands): from 3 s (60 irreducible k-points) to 41 s (2,302 irreducible k-points) on 4 vCPUs (AMD EPYC), summing to 59 s.", "BoltzTraP2, band interpolation and Boltzmann transport (20 atoms, 14 bands, 6,201 irreducible k-points): 2.2 min on 32 vCPUs (Intel Xeon).", "Together these used 9.7 vCPU-hours."]}}